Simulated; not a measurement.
{"formula": "Pd2InSn2", "space_group": "Pmmn", "property": "Mössbauer parameters", "of": {"nucleus": "119Sn"}, "method": {"name": "r²SCAN", "program": "dft", "known_error": "In our tests its isomer shifts missed 27 measured ones by 0.12 mm/s on average, and its splittings were typically a quarter off, and too large for tin(II)."}, "notes": ["The parameters are for atoms at rest. Velocities are for the γ ray of 23.87 keV. The splitting has the sign of eQVzz, for the excited level's tabulated quadrupole moment Q of −132 mb (Stone, IAEA, INDC(NDS)-0833, 2021). A site's number counts its element's sites in the structure's order.", "The isomer shift is against CaSnO₃ or SnO₂, from the density at the nucleus by a straight line that is fitted to the measured shifts of 27 sites. How well it ranks similar crystals hasn't been tested.", "Spin–orbit coupling is left out, which can move the gradients at and beside In and Sn. In our tests it moved some heavy elements' by next to nothing, and Bi's in Bi₂Se₃ by over half."], "values": {"sites": {"Sn1": {"isomer_shift_mm_per_s": 1.99, "quadrupole_splitting_mm_per_s": 0.54, "Vzz_1e21_V_per_m2": -6.39, "asymmetry": 0.33, "Vzz_axis": "along a"}, "Sn2": {"isomer_shift_mm_per_s": 2.12, "quadrupole_splitting_mm_per_s": -0.07, "Vzz_1e21_V_per_m2": 0.77, "asymmetry": 0.4, "Vzz_axis": "along a"}}, "mean_isomer_shift_mm_per_s": 2.05}, "structure": {"origin_choice": 2, "cell": {"a": 4.614, "b": 4.656, "c": 9.604}, "sites": [["Pd", "2a", 0.25, 0.25, 0.0029], ["Pd", "2a", 0.25, 0.25, 0.6623], ["In", "2b", 0.25, 0.75, 0.8262], ["Sn", "2b", 0.25, 0.75, 0.17], ["Sn", "2b", 0.25, 0.75, 0.5029]], "relaxed_in": "r²SCAN", "starting_structure": "a calculated one from the Alexandria database"}, "ground_state": {"method": "r²SCAN", "program": "dft", "energy_above_hull_meV_per_atom": 62, "magnetic_order": "none"}, "notes_on_the_results": {"notes": ["At Sn2, a coarser mesh of k-points changes the quadrupole splitting by 0.01 mm/s.", "By Löwdin's projections, Sn1's valence shell holds 1.38 s and 2.58 p electrons, of which the p orbital along the axis of Vzz holds 0.92 electrons, and the two across it 0.83 each on average; Sn2's valence shell holds 1.44 s and 2.53 p electrons, of which the p orbital along the axis of Vzz holds 0.84 electrons, and the two across it 0.84 each on average. These counts move charge from anions to cations, so they compare only between sites with like neighbours, and to about 0.03 electron. In our tests an imbalance of under 0.2 electron followed the gradient poorly. In a few test crystals an s electron was worth about +3.6 mm/s of shift, and a p electron −0.4."]}, "run_times": {"this_property": ["r²SCAN single point with electric field gradients, 2 runs (10 atoms): 11 s (900 k-points) and 21 s (1,872 k-points) on 16 vCPUs (AMD EPYC).", "r²SCAN single point (10 atoms, 448 k-points): 28 s on 4 vCPUs (AMD EPYC).", "Together these used 10 vCPU-minutes."]}}